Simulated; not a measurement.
{"formula": "In4(P2S6)3", "space_group": "P2_1/c", "property": "relaxed structure and ground state", "method": {"name": "SCAN", "program": "VASP 6.6.1", "in_general": "The crystal is relaxed with density functional theory in VASP, a plane-wave PAW code, using SCAN, a meta-GGA functional, with spin. DFT starts from a learned potential's guess (PET-MAD or PET-OMat) where that lies near the starting structure, and from the starting structure too where the guess goes far. A few collinear magnetic orders are tried wherever a moment survives, and the relaxation keeps the starting symmetry unless such an order lowers it. All this is at 0 K, for perfectly ordered crystals, without zero-point energy, spin–orbit coupling, a Hubbard U or long-range dispersion forces. VASP gives the energies, forces and stresses, and our own optimiser moves the atoms and the cell, with the stress corrected for the finite cutoff."}, "notes": ["Its formula, as written here, counts as 2 formula units."], "values": {"volume_Å3_per_atom": 23.24, "density_g_per_cm3": 3.12, "formation_energy_eV_per_atom": -0.484, "band_gap_eV": 1.89, "least_direct_gap_eV": 1.94, "magnetic_order": "none"}, "structure": {"cell": {"a": 7.016, "b": 10.577, "c": 18.334, "beta": 106.94}, "sites": [["In", "4e", -0.0004, 0.149, 0.3246], ["In", "4e", 0.0025, 0.1787, 0.0107], ["P", "4e", 0.1639, 0.0083, 0.8529], ["P", "4e", 0.1661, 0.513, 0.6854], ["P", "4e", 0.1652, 0.0036, 0.5154], ["S", "4e", 0.2402, 0.5051, 0.5841], ["S", "4e", 0.2411, 0.5093, 0.9186], ["S", "4e", 0.2389, 0.1727, 0.9147], ["S", "4e", 0.2497, 0.0164, 0.758], ["S", "4e", 0.2448, 0.6569, 0.0804], ["S", "4e", 0.2511, 0.6509, 0.4133], ["S", "4e", 0.2509, 0.6733, 0.7437], ["S", "4e", 0.2541, 0.146, 0.245], ["S", "4e", 0.2534, 0.1547, 0.5835]], "relaxed_in": "SCAN", "starting_structure": "a measured one from the Crystallography Open Database", "before_relaxation": {"space_group": "P2_1/c", "cell": {"a": 6.842, "b": 10.528, "c": 18.266, "beta": 107.67}, "sites": [["In", "4e", 0.0017, 0.1505, 0.3237], ["In", "4e", 0.0024, 0.1801, 0.012], ["P", "4e", 0.1702, 0.008, 0.8538], ["P", "4e", 0.1697, 0.5129, 0.6851], ["P", "4e", 0.1706, 0.0023, 0.5161], ["S", "4e", 0.2454, 0.5045, 0.5837], ["S", "4e", 0.2462, 0.5104, 0.918], ["S", "4e", 0.2476, 0.1735, 0.9162], ["S", "4e", 0.2523, 0.0173, 0.7567], ["S", "4e", 0.2518, 0.6574, 0.0814], ["S", "4e", 0.259, 0.6532, 0.4138], ["S", "4e", 0.2588, 0.674, 0.7457], ["S", "4e", 0.261, 0.149, 0.2445], ["S", "4e", 0.2622, 0.155, 0.5847]]}}, "measured": ["Measured at an unlisted temperature: a = 6.842 Å, b = 10.528 Å, c = 18.266 Å and β = 107.67° (Diehl and Carpentier, Acta Crystallographica B 34, 1097, 1978; COD 2106499). The relaxed volume is 3.8% larger. In the measured cell, the relaxed fractional coordinates put every atom within 0.06 Å of its measured place."], "notes_on_the_results": {"notes": ["Relaxed In₄(P₂S₆)₃ (its formula unit is taken as In₂P₃S₉): space group P2_1/c, 56 atoms in the primitive cell, 23.24 Å³ per atom, 3.12 g/cm³", "Neighbours: In1 and In2 have 6 S at 2.57 to 2.78 Å [InS₆ octahedron, angles 80 to 106°]. P1, P2 and P3 have 3 S at 2.00 to 2.07 Å and 1 P at 2.22 Å. S1, S3 and S5 have 1 P at 2.06 to 2.07 Å and 2 In at 2.66 to 2.78 Å. S2, S4, S6, S7, S8 and S9 have 1 P at 2.00 to 2.01 Å and 1 In at 2.57 to 2.64 Å (P–S–In 99 to 107°). The shortest In–In distance is 3.80 Å.", "The strongest bonds, judged by their lengths, form layers, and the shortest contact between those is S–S at 3.88 Å.", "Formation energy: −0.484 eV per atom, from tetragonal In (space group I4/mmm), black P (space group Cmce; measured enthalpies usually start from red P or else from white P, which lies higher) and orthorhombic S₈ (space group Fddd).", "Magnetism: no moments survive from a start with parallel spins.", "Band gap (SCAN): 1.89 eV, indirect, from the zone-boundary point k = (0.5, 0, 0) to Γ. The least direct gap is 1.94 eV, at Γ. Here k is in the reciprocal axes of the conventional cell."]}, "run_times": {"this_calculation": ["The learned potential PET-MAD, first guess at the structure, which DFT may not use (56 atoms): 12 s on 4 vCPUs (Intel Xeon).", "VASP, SCAN single point (56 atoms, 4 k-points, spin-polarised, light settings): 10 min on 16 vCPUs (AMD EPYC).", "The learned potential PET-OMat, finite-difference Hessian to precondition DFT's relaxation, 2 runs (56 atoms): 24 to 29 s each on 4 vCPUs (AMD EPYC).", "VASP, SCAN relaxation (56 atoms, 4 k-points, 9 steps): 62 min on 16 vCPUs (Intel Xeon).", "VASP, SCAN relaxation (56 atoms, 20 k-points, 3 steps): 48 min on 32 vCPUs (AMD EPYC).", "VASP, SCAN single point with band energies (56 atoms, 12 k-points, bands at 45 k-points): 2.0 h on 16 vCPUs (AMD EPYC).", "Together these used 77 vCPU-hours."]}}